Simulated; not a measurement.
{"formula": "Nb3PoAt7", "space_group": "P3m1", "property": "relaxed structure and formation energy", "method": {"name": "r²SCAN+rVV10", "program": "our DFT code", "known_error": "On layered crystals in our tests, it missed measured formation enthalpies by 0.08 eV per atom and volumes by 1.9% on average."}, "notes": ["A learned potential took the relaxation's first steps, and DFT finished it. No distortion of lower symmetry was looked for, except any that an order of spins or orbitals brings, so the crystal may be unstable against one.", "The values with spin–orbit coupling rest on a further run, with no atom moved. All the others leave it out. In our tests on six compounds, our DFT code and VASP differed by 0.01 eV per atom on average in the coupling's effect on the formation energy. The states at the Fermi level that it has with the coupling are averaged over about 0.1 eV.", "The hull is built from a list of measured and predicted phases of these elements, in the same method. Most of those were relaxed by a learned potential and then loosely by DFT, which in a few left the potential's cell as it was.", "The density takes Po's mass number as 209.", "A label such as At1 counts that element's sites, in the structure's order.", "Nearly all the compounds of At and Po from which the hull is built are copies of like elements' compounds, so a missing competing phase is likelier than usual.", "Spin–orbit coupling, left out unless a result names it, is strong in At. In our r²SCAN tests it raised four astatides' formation energies by 0.2 eV per At atom, lowered KAtF₄'s by as much, and narrowed the astatides' gaps by up to 0.9 eV.", "Without spin–orbit coupling, the gap in r²SCAN+rVV10 of a compound of Pb, Bi or Po can be far wider than the real one, as it is in PbTe and Bi₂Te₃.", "With spin–orbit coupling a gap in r²SCAN+rVV10 is usually too narrow, so it needn't be nearer the real one than the gap without."], "caution": "Some of these results are doubtful; see the notes after them.", "structure": {"cell": {"a": 7.87, "c": 7.161}, "sites": [["Nb", "3d", 0.1293, 0.8707, 0], ["Po", "1a", 0, 0, 0.3036], ["At", "1b", "1/3", "2/3", 0.7868], ["At", "3d", 0.5019, 0.4981, 0.2245], ["At", "3d", 0.8297, 0.1703, 0.7331]], "relaxed_in": "r²SCAN+rVV10", "before_relaxation": {"source": "a guess, made by putting other elements into another crystal's structure, with its cell estimated from like compounds, by learned potentials and a fit to DFT's volumes", "space_group": "P3m1", "cell": {"a": 7.887, "c": 7.675}, "sites": [["Nb", "3d", 0.1277, 0.8723, 0], ["Po", "1a", 0, 0, 0.2967], ["At", "1b", "1/3", "2/3", 0.7953], ["At", "3d", 0.5038, 0.4962, 0.2064], ["At", "3d", 0.8289, 0.1711, 0.7388]]}}, "values": {"formation_energy_eV_per_atom": -0.385, "energy_above_hull_meV_per_atom": 0, "band_gap_eV": 0.39, "gap_is_direct": true, "least_direct_gap_eV": 0.39, "density_g_per_cm3": 8.46, "volume_Å3_per_atom": 34.92, "magnetic_order": "none", "formation_energy_with_spin_orbit_eV_per_atom": -0.265, "band_gap_with_spin_orbit_eV": 0.0, "states_at_fermi_level_with_spin_orbit_per_eV_per_atom": 0.08, "dimensions_of_bonding": 2, "is_polar": true, "nearest_neighbours_Å": {"Nb–Po": 2.8, "Nb–At": 2.84}, "neighbours": {"Nb": "1 Po at 2.80 Å, 5 At (2 at 2.84, 2 at 3.03 and 1 at 3.17 Å) and 2 Nb at 3.05 Å", "Po": "3 Nb at 2.80 Å", "At1": "3 Nb at 3.17 Å", "At2": "2 Nb at 3.03 Å (105° apart)", "At3": "2 Nb at 2.84 Å (65° apart)"}, "lowest_mixture_of_other_formulas": [{"formula": "Nb3At8", "space_group": "R-3m", "share_of_atoms": 0.824, "formation_energy_eV_per_atom": -0.379, "structure_is_by_analogy": true}, {"formula": "Nb2Po6At", "space_group": "P2_1/c", "share_of_atoms": 0.096, "formation_energy_eV_per_atom": -0.243, "structure_is_by_analogy": true}, {"formula": "NbPoAt", "space_group": "P2_1/m", "share_of_atoms": 0.08, "formation_energy_eV_per_atom": -0.316, "structure_is_by_analogy": true}], "energy_above_that_mixture_meV_per_atom": -25}, "notes_on_the_results": {"notes": ["With a gap as narrow as this crystal's, r²SCAN+rVV10 can put the wrong valley lowest, as it does in Ge.", "The strongest bonds, judged by their lengths, form layers, and the shortest contact between those is Po–At at 3.85 Å.", "The formation energy is relative to bcc Nb, simple cubic Po and solid At₂ (a calculated form, as the solid has never been made).", "Another structure of this formula, one built by analogy with a form of Nb₃TeI₇, in space group P6_3mc, lies 2 meV per atom below the crystal, which counts as a tie, and has nearly the same volume.", "The relaxed crystal is itself among the listed phases, one built by analogy with a form of Nb₃TeI₇.", "Polonium and astatine have no stable isotopes, so this crystal is radioactive.", "No moments survive from a start with parallel spins.", "The band gap is direct, at Γ.", "With spin–orbit coupling it has no gap, as the valence and conduction bands touch."]}, "run_times": {"relaxation_and_ground_state": ["The learned potential PET-MAD, first guess at the structure, which DFT may not use (11 atoms): 10 s on 4 vCPUs (Intel Xeon).", "Our DFT code, r²SCAN+rVV10 single point, 5 runs (11 atoms): from 35 s (4×4×4 k-mesh, light settings) to 2.9 min (3×3×3 k-mesh, spin-polarised) on 4 vCPUs (Intel Xeon), summing to 7.7 min.", "Our DFT code, r²SCAN+rVV10 relaxation, 2 runs (11 atoms): 49 s (150 k-points, 2 steps) and 2.8 min (4×4×4 k-mesh, 26 steps) on 16 vCPUs.", "Our DFT code, r²SCAN+rVV10 single point with band energies (11 atoms, 80 k-points, bands at 51 k-points): 1.8 min on 16 vCPUs (Intel Xeon).", "Our DFT code, r²SCAN+rVV10 single point with band energies (11 atoms, 80 k-points, bands at 3 k-points): 82 s on 4 vCPUs (Intel Xeon).", "Our DFT code, r²SCAN+rVV10+SOC single point with band energies (11 atoms, 48 k-points, bands at 6 k-points): 2.4 min on 16 vCPUs (Intel Xeon).", "Our DFT code, r²SCAN+rVV10+SOC single point with density of states (11 atoms, 4×4×4 k-mesh, 8×8×8 k-mesh for the density of states): 3.0 min on 16 vCPUs (AMD EPYC).", "Together these used 3.5 vCPU-hours."]}}